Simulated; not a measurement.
{"formula": "C13H11BrN2O", "space_group": "P-1", "property": "electric field gradients and quadrupole couplings", "method": {"name": "r²SCAN+rVV10", "program": "dft", "known_error": "In our tests on 74 crystals, 83 quadrupole couplings of various elements lay typically 10% from the measured ones, and within 25% four times in five, though small ones can be far off."}, "notes": ["The gradients are for atoms at rest. Vzz is the tensor's principal value of largest size. A coupling is the size of eQVzz/h, for the isotope's tabulated quadrupole moment Q (Stone, IAEA, INDC(NDS)-0833, 2021). A site's number counts its element's sites in the structure's order.", "Our tests had no ²H, and no ¹⁴N in a molecule. Where water or a CH₃, NH₃ or NH₄ group turns, a measured coupling is an average, and can be far smaller.", "The remaining notes are on the crystal's structure and ground state.", "In a crystal of molecules, the gap in r²SCAN+rVV10 was typically 35 to 45% narrower than by G₀W₀ in our tests."], "caution": "Some of these results are doubtful; see the notes after them.", "values": {"sites": {"C1": {"Vzz_1e21_V_per_m2": -3.34, "asymmetry": 0.28}, "C2": {"Vzz_1e21_V_per_m2": -2.94, "asymmetry": 0.96}, "C3": {"Vzz_1e21_V_per_m2": 2.6, "asymmetry": 0.04}, "C4": {"Vzz_1e21_V_per_m2": 2.06, "asymmetry": 0.17}, "C5": {"Vzz_1e21_V_per_m2": 1.44, "asymmetry": 0.32}, "C6": {"Vzz_1e21_V_per_m2": 3.0, "asymmetry": 0.18}, "C7": {"Vzz_1e21_V_per_m2": 3.04, "asymmetry": 0.08}, "C8": {"Vzz_1e21_V_per_m2": 3.11, "asymmetry": 0.58}, "C9": {"Vzz_1e21_V_per_m2": 2.32, "asymmetry": 0.56}, "C10": {"Vzz_1e21_V_per_m2": 3.8, "asymmetry": 0.04}, "C11": {"Vzz_1e21_V_per_m2": 3.69, "asymmetry": 0.14}, "C12": {"Vzz_1e21_V_per_m2": 2.68, "asymmetry": 0.46}, "C13": {"Vzz_1e21_V_per_m2": 2.74, "asymmetry": 0.19}, "H1": {"Vzz_1e21_V_per_m2": 2.62, "asymmetry": 0.05, "isotope": "2H", "quadrupole_coupling_size_MHz": 0.181, "highest_NQR_line_MHz": 0.138}, "H2": {"Vzz_1e21_V_per_m2": 2.91, "asymmetry": 0.04, "isotope": "2H", "quadrupole_coupling_size_MHz": 0.201, "highest_NQR_line_MHz": 0.153}, "H3": {"Vzz_1e21_V_per_m2": 2.72, "asymmetry": 0.05, "isotope": "2H", "quadrupole_coupling_size_MHz": 0.188, "highest_NQR_line_MHz": 0.143}, "H4": {"Vzz_1e21_V_per_m2": 2.79, "asymmetry": 0.07, "isotope": "2H", "quadrupole_coupling_size_MHz": 0.193, "highest_NQR_line_MHz": 0.148}, "H5": {"Vzz_1e21_V_per_m2": 2.88, "asymmetry": 0.08, "isotope": "2H", "quadrupole_coupling_size_MHz": 0.199, "highest_NQR_line_MHz": 0.153}, "H6": {"Vzz_1e21_V_per_m2": 2.02, "asymmetry": 0.29, "isotope": "2H", "quadrupole_coupling_size_MHz": 0.14, "highest_NQR_line_MHz": 0.115}, "H7": {"Vzz_1e21_V_per_m2": 2.88, "asymmetry": 0.07, "isotope": "2H", "quadrupole_coupling_size_MHz": 0.199, "highest_NQR_line_MHz": 0.153}, "H8": {"Vzz_1e21_V_per_m2": 2.87, "asymmetry": 0.06, "isotope": "2H", "quadrupole_coupling_size_MHz": 0.198, "highest_NQR_line_MHz": 0.152}, "H9": {"Vzz_1e21_V_per_m2": 2.87, "asymmetry": 0.07, "isotope": "2H", "quadrupole_coupling_size_MHz": 0.198, "highest_NQR_line_MHz": 0.152}, "H10": {"Vzz_1e21_V_per_m2": 2.83, "asymmetry": 0.05, "isotope": "2H", "quadrupole_coupling_size_MHz": 0.196, "highest_NQR_line_MHz": 0.149}, "H11": {"Vzz_1e21_V_per_m2": 2.62, "asymmetry": 0.08, "isotope": "2H", "quadrupole_coupling_size_MHz": 0.181, "highest_NQR_line_MHz": 0.139}, "O": {"Vzz_1e21_V_per_m2": 13.3, "asymmetry": 0.43, "isotope": "17O", "quadrupole_coupling_size_MHz": 8.24, "highest_NQR_line_MHz": 2.39}, "N1": {"Vzz_1e21_V_per_m2": -9.56, "asymmetry": 0.3, "isotope": "14N", "quadrupole_coupling_size_MHz": 4.72, "highest_NQR_line_MHz": 3.9}, "N2": {"Vzz_1e21_V_per_m2": -7.09, "asymmetry": 0.1, "isotope": "14N", "quadrupole_coupling_size_MHz": 3.51, "highest_NQR_line_MHz": 2.71}, "Br": {"Vzz_1e21_V_per_m2": 74.4, "asymmetry": 0.04, "Vzz_axis": "towards a neighbouring C", "isotope": "79Br", "quadrupole_coupling_size_MHz": 555, "highest_NQR_line_MHz": 278}}}, "structure": {"cell": {"a": 4.296, "b": 9.325, "c": 13.948, "alpha": 92.23, "beta": 95.17, "gamma": 95.02}, "sites": [["C", "2i", 0.0567, 0.1989, 0.2718], ["C", "2i", 0.0822, 0.7715, 0.5376], ["C", "2i", 0.1311, 0.3285, 0.428], ["C", "2i", 0.1546, 0.902, 0.6913], ["C", "2i", 0.2055, 0.3148, 0.3325], ["C", "2i", 0.2236, 0.8877, 0.5966], ["C", "2i", 0.2742, 0.8771, 0.0764], ["C", "2i", 0.2812, 0.8342, 0.1707], ["C", "2i", 0.2744, 0.4817, 0.8223], ["C", "2i", 0.4174, 0.7965, 0.0103], ["C", "2i", 0.4355, 0.417, 0.297], ["C", "2i", 0.4366, 0.3561, 0.8619], ["C", "2i", 0.4331, 0.3216, 0.958], ["H", "2i", 0.1045, 0.4405, 0.7621], ["H", "2i", 0.1579, 0.9714, 0.0568], ["H", "2i", 0.1471, 0.5302, 0.8777], ["H", "2i", 0.1696, 0.8945, 0.2242], ["H", "2i", 0.2426, 0.4185, 0.4739], ["H", "2i", 0.2765, 0.2689, 0.1697], ["H", "2i", 0.2671, 0.9909, 0.7379], ["H", "2i", 0.3126, 0.3858, 1.0069], ["H", "2i", 0.3911, 0.966, 0.5695], ["H", "2i", 0.4106, 0.8248, 0.9356], ["H", "2i", 0.4441, 0.4997, 0.6519], ["O", "2i", 0.1175, 0.1842, 0.1797], ["N", "2i", 0.42, 0.7199, 0.2015], ["N", "2i", 0.4981, 0.4095, 0.2087], ["Br", "2i", 0.1977, 0.7474, 0.4099]], "relaxed_in": "r²SCAN+rVV10", "starting_structure": "a measured one from the Crystallography Open Database"}, "ground_state": {"method": "r²SCAN+rVV10", "program": "dft", "energy_above_hull_meV_per_atom": 266, "magnetic_order": "none"}, "notes_on_the_results": {"notes": ["By Löwdin's projections, Br's p orbital along the axis of Vzz holds 1.19 electrons, and the two across it 1.94 each on average. These counts move charge from anions to cations, so they compare only between sites with like neighbours, and to about 0.03 electron. In our tests such counts followed large changes of a gradient, but not always those of about 10%.", "Where the asymmetry is near 1, Vzz's sign and axis say little.", "The remaining notes are on the crystal's structure and ground state.", "Its volume ends 8% smaller than in the measured structure from which it began. The calculation leaves out thermal and zero-point expansion."]}, "run_times": {"this_property": ["r²SCAN+rVV10 single point with electric field gradients (56 atoms, 72 k-points): 20 s on 16 vCPUs (Intel Xeon).", "r²SCAN+rVV10 single point (56 atoms, 72 k-points): 46 s on 16 vCPUs (Intel Xeon).", "Together these used 18 vCPU-minutes."]}}